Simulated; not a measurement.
{"formula": "Fe6Zn2Ga", "space_group": "C2/m", "property": "magnetocrystalline anisotropy and orbital moments", "method": {"name": "r²SCAN with spin–orbit coupling, in the projected form, by second variation, summed by tetrahedra, without the spins' canting", "program": "dft", "known_error": "On 20 ferromagnetic metals in our tests, given their measured structures and orders, it had the measured easy direction for 16 and the anisotropy constant within a factor of two for 10, but another order can reverse its sign. r²SCAN has no unique form for spins that can tilt. On 60 random magnets with small cells, in the DFT code but with smearing, older PAW data and coarser k-meshes, the spin–orbit part in its multicollinear form, which we trust less, differed from the projected form's by a median of 21%, and had the other sign for 6."}, "notes": ["The anisotropy field is 2K/M, the magnetic hardness is √(K/μ₀M²), and the bound on the energy product is for a coercivity as large as that field.", "The anisotropy is for 0 K, and includes the dipolar energy. We haven't tested the orbital moments against measurements.", "An element's sites are numbered as they come in the structure.", "The remaining notes are on the crystal's structure and ground state.", "r²SCAN puts the magnetic metals Cr, Fe and Co too low in energy beside many of their compounds, so one that has been made can seem unstable, most of all where that element is among its competing phases.", "r²SCAN can give a metal moments that are too large, or that the real one lacks, and can choose the wrong order."], "caution": "Some of these results are doubtful; see the notes after them.", "values": {"anisotropy_constant_MJ_per_m3": 0.15, "anisotropy_energy_meV_per_magnetic_atom": 0.017, "easy_axis": "b", "hard_axis": "[0.05 0 1]", "direction_is_clear_of_the_k_point_error": true, "anisotropy_field_T": 0.23, "magnetic_hardness_parameter": 0.27, "bound_on_the_energy_product_kJ_per_m3": 249, "spin_magnetisation_T": 1.58, "orbital_moments_μB": {"spins along b": {"Fe1": 0.059, "Fe2": 0.056, "Ga": -0.002}, "spins along [1 0 0.43]": {"Fe1": 0.052, "Fe2": 0.051, "Ga": 0.0}}}, "structure": {"cell": {"a": 4.46, "b": 13.061, "c": 4.315, "beta": 117.57}, "sites": [["Fe", "4i", 0.3483, 0, 0.1732], ["Fe", "8j", 0.1592, 0.3328, 0.3348], ["Zn", "4g", 0, 0.1651, 0], ["Ga", "2c", 0, 0, 0.5]], "relaxed_in": "r²SCAN", "starting_structure": "a calculated one from the Alexandria database"}, "ground_state": {"method": "r²SCAN", "program": "dft", "energy_above_hull_meV_per_atom": 88, "magnetic_order": "ferromagnetic"}, "notes_on_the_results": {"notes": ["Spin–orbit coupling is added to the collinear state by second variation. In r²SCAN the spin moments within atomic spheres are Fe1 2.65, Fe2 2.70, Zn −0.09, Ga −0.11 μB.", "The easiest direction is b. Spins along [1 0 0.43] cost 0.0169 meV per magnetic atom more, and along [0.05 0 1], the hardest, 0.0836. The barrier between the first two is K = 0.146 MJ/m³, to within about 0.034 from the k-points and how they are summed.", "In meV per magnetic atom, the energy along [1 0 0.43] less that along b is made of +0.0005 from spin–orbit coupling in second variation with smearing, +0.0040 from removing the smearing and +0.0124 from the dipolar fields between the atoms (without a sample's shape). Half the change in each element's spin–orbit energy is Fe +0.0105, Zn −0.0078, Ga −0.0019. That splits what two elements cause together equally between them, and would add up to the first part if second order were exact. The shares leave out what removing the smearing adds, so they are at best a rough guide to which element causes the anisotropy.", "Orbital moments are means over a site's atoms, projected on orthogonalised (Löwdin) atomic orbitals, in second variation, and positive where parallel to the atom's spin.", "The elements' parts nearly cancel, so second variation may be far off a self-consistent result.", "The dipolar part is summed over the spin density of the run without spin–orbit coupling. It leaves out each atom's field on itself, taking an atom to be all the points that lie nearest to it.", "In its projected form, r²SCAN sees the spin density only along the direction that is being tested, so a tilt of the spins away from that direction has no exchange field. Symmetry lets the spins cant when they lie along some of these directions. The projected form leaves out the energy of that canting, which can exceed the whole anisotropy, and reverse its sign.", "The finest k-mesh has 3,000 points. The directions' energies are summed on it by tetrahedra, which have no smearing but converge more slowly with the k-mesh. The density, the spin and orbital moments and the elements' shares have a Gaussian smearing of 0.1 eV. The PAW data and the cutoff, of 561 eV, are the defaults of the DFT code."]}, "run_times": {"this_property": ["r²SCAN single point (9 atoms, 375 k-points, spin-polarised): 17 s on 8 vCPUs (Intel Xeon).", "NumPy and SciPy, dipolar sum over the spin density: 3 s on 8 vCPUs (Intel Xeon).", "r²SCAN single point with force-theorem magnetic anisotropy, continued from the converged state (9 atoms, 375 k-points, 3,000-point k-mesh for the non-self-consistent bands, spin-polarised): 3.9 min on 8 vCPUs (Intel Xeon).", "Together these used 33 vCPU-minutes."]}}